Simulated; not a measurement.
{"formula": "KCuHgBr4", "space_group": "P2_1/m", "property": "electric field gradients and quadrupole couplings", "method": {"name": "r²SCAN+rVV10", "program": "dft", "known_error": "These runs use's own PAW data, which differ from the ground state's."}, "notes": ["The gradients are for atoms at rest. Vzz is the tensor's principal value of largest size. A coupling is the size of eQVzz/h, for the isotope's tabulated quadrupole moment Q (Stone, IAEA, INDC(NDS)-0833, 2021). A site's number counts its element's sites in the structure's order.", "Spin–orbit coupling is left out, which can move the gradients at and beside Hg. In our tests it moved some heavy elements' by next to nothing, and Bi's in Bi₂Se₃ by over half.", "We haven't compared a gradient at Hg with measurement, so the known error doesn't cover it.", "The remaining notes are on the crystal's structure and ground state.", "r²SCAN binds monovalent Cu in halides too weakly against divalent Cu and the metal, by 0.3 to 0.5 eV for each Cu atom in our tests against measurement. So it makes the real CuCl, CuBr and CuI unstable, and halides with less Cu too stable.", "r²SCAN+rVV10 puts Cu's and Ag's filled d levels too high, so such a compound's gap is typically 1 to 2 eV too narrow, and can close."], "caution": "The crystal's structure or ground state is in some doubt; see the notes after the results.", "values": {"sites": {"K": {"Vzz_1e21_V_per_m2": 0.59, "asymmetry": 0.71, "isotope": "39K", "quadrupole_coupling_size_MHz": 0.858, "highest_NQR_line_MHz": 0.464}, "Cu": {"Vzz_1e21_V_per_m2": 7.1, "asymmetry": 0.36, "isotope": "63Cu", "quadrupole_coupling_size_MHz": 37.8, "highest_NQR_line_MHz": 19.3}, "Hg": {"Vzz_1e21_V_per_m2": -32.1, "asymmetry": 0.31, "Vzz_axis": "along its bonds to Br and Cu", "isotope": "201Hg", "quadrupole_coupling_size_MHz": 300, "highest_NQR_line_MHz": 152}, "Br1": {"Vzz_1e21_V_per_m2": 35.0, "asymmetry": 0.75, "isotope": "79Br", "quadrupole_coupling_size_MHz": 261, "highest_NQR_line_MHz": 142}, "Br2": {"Vzz_1e21_V_per_m2": 13.7, "asymmetry": 0.56, "isotope": "79Br", "quadrupole_coupling_size_MHz": 102, "highest_NQR_line_MHz": 53.7}, "Br3": {"Vzz_1e21_V_per_m2": 27.5, "asymmetry": 0.23, "isotope": "79Br", "quadrupole_coupling_size_MHz": 205, "highest_NQR_line_MHz": 104}}}, "structure": {"cell": {"a": 5.972, "b": 7.667, "c": 9.176, "beta": 109.05}, "sites": [["K", "2e", 0.2721, 0.25, 0.0678], ["Cu", "2e", 0.874, 0.25, 0.6871], ["Hg", "2e", 0.2015, 0.25, 0.564], ["Br", "2e", 0.5323, 0.25, 0.4456], ["Br", "2e", 0.6636, 0.25, 0.876], ["Br", "4f", 0.0788, -0.0247, 0.7337]], "relaxed_in": "r²SCAN+rVV10", "starting_structure": "a calculated one from the Alexandria database"}, "ground_state": {"method": "r²SCAN+rVV10", "program": "dft", "energy_above_hull_meV_per_atom": 39, "magnetic_order": "none"}, "notes_on_the_results": {"notes": ["The remaining notes are on the crystal's structure and ground state.", "The crystal's relaxation moved far from the starting structure."]}, "run_times": {"this_property": ["r²SCAN+rVV10 single point with electric field gradients (14 atoms, 120 k-points): 60 s on 4 vCPUs (Intel Xeon)."]}}